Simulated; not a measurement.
{"subject": "Diffusion of one Cu adatom on Al(111) with W in a quarter of its top layer", "series": ["Adatoms on Al(111) with W in a quarter of its top layer, in which the adatom changes", "Cu adatoms on Al(111), with a solute in a quarter of its top layer, in which the solute changes"], "substrate": "The cell has Al₆₀W₄ and one adatom, in 11.28 × 11.28 Å at 60°, and is 22.4 Å high. It was cut from the fcc crystal (a = 3.990 Å in r²SCAN+rVV10), with close-packed rows along x, and its lowest 32 atoms are held. The added element's arrangement is a chosen model, p(2×2), and wasn't compared with others, such as mixed, clustered or misfitted ones. The clean slab was relaxed in each semilocal method, also from one random shake, which found nothing lower by over 0.02 eV. No other reconstruction was tried, whatever the real face does.", "method": {"r²SCAN+rVV10": "Plane-wave PAW in the DFT code, with a cutoff of 450 eV (the middle of a smooth one), 3 × 3 k-points centred on Γ, Gaussian smearing of 0.15 eV extrapolated to zero, and a dipole correction. Sites and saddles were run without spin, unless a test of each found a lower magnetic state. Each site and saddle is converged to 0.03 eV/Å on DFT's own forces, and each saddle's DFT curvature along its path is negative or nearly zero, unless a doubt says otherwise. Forces had an SCF tolerance of 1e-6 eV an atom, which is looser than the default. Each energy had the default, and the program's search for lower electronic states.", "PBEsol": "Converged in the same way at its own lattice constant (+0.6%), with a cutoff of 420 eV. It had a search of its own, from r²SCAN+rVV10's paths.", "RPBE": "Converged in the same way at its own lattice constant (+1.9%), with a cutoff of 420 eV. Its points began at r²SCAN+rVV10's, and it had no search of its own for other sites or paths.", "search": "The learned potential PET-MAD-S v1.6.0, corrected to this case's 28 r²SCAN+rVV10 points, proposed the structures. From 9 unlike places it found 4 sites and traced 6 paths between sites, and 3 exchanges with one surface atom, of which DFT followed the lowest if it came within about 0.6 eV of the hops. Every energy here is DFT's, but which sites a saddle joins, and the stability of each point in other directions, rest on that corrected potential.", "left_out": "The energies have no zero-point or thermal part, and no spin–orbit coupling. The cell is neutral, and the surface has no defects but those named."}, "known_errors": ["No measurement on a strained, capped, alloyed or partly covered metal was compared. Against 87 measured barriers on flat faces, mostly of metals, r²SCAN+rVV10's median error is 26% (0.08 eV), more often too high than too low, which misses our mark of 20%. Between cases that share an adatom or a substrate and differ by over 0.1 eV, it has the right order in 169 of 186 pairs, with a mean error of 47% of the mean difference. The measurements have errors too, and those of different laboratories sometimes differ severalfold. On the 67 that all three have, the median errors are 25% in r²SCAN+rVV10, 26% in PBEsol and 19% in RPBE.", "Against 26 measured adsorption energies of metal atoms, nearly all on metals, r²SCAN+rVV10's median error is 26% (0.53 eV; always guessing the measured median gives 15%), and it binds too strongly in 21. That misses our mark of 10%.", "A harder search from other starts, begun on another potential, was made for 24 random cases of this sort. It changed none of 31 barriers by over 0.03 eV, and 2 more had a value in only one of the searches. Rearranged structures are only met by chance, and it met one over 0.1 eV below the usual search's lowest in 1 of those cases. In one its lowest site was 1.6 eV (20%) higher.", "In 15 random cases on flat metals, two more layers with a finer k-mesh and more vacuum changed barriers by a mean of 0.01 eV (2% of their mean size) and at most 0.03 eV, and adsorption energies by a mean of 0.04 eV (1% or less of their mean size) and at most 0.14 eV. In 1 case the larger cell gave no barrier. In one more the two cells' lowest sites were unlike structures, 2.8 eV apart.", "In 11 random cases on flat metals, a wider cell changed barriers by a mean of 0.01 eV (3% of their mean size) and at most 0.07 eV, and adsorption energies by a mean of 0.04 eV (1% of their mean size) and at most 0.11 eV. In one more the two cells' lowest sites were unlike structures, 1.1 eV apart."], "meanings": "An adsorption energy is from the clean slab and the free atom, and is negative where the atom binds. A barrier for hopping is the highest saddle on the lowest route that was found from the adatom's lowest site to a copy of it, less that site's energy. A structure counts as rearranged, and not as a site, if an atom of the slab has left its place, or if the adatom lies over 2 Å below where it would touch the slab from above (by covalent radii). In an exchange the adatom takes a surface atom's place, and that atom becomes the adatom. Its barrier also counts from the lowest site.", "doubts": ["Some of these results are doubtful; see the notes after them."], "energies_eV": {"barrier for hopping, in the easiest direction": {"r²SCAN+rVV10": 0.383, "PBEsol": 0.433, "RPBE": 0.341}, "barrier for exchange with a surface atom": {"r²SCAN+rVV10": 0.248, "PBEsol": 0.11, "RPBE": 0.195}, "adsorption energy": {"r²SCAN+rVV10": -3.212, "PBEsol": -3.351, "RPBE": -2.553}, "adsorption energy in the rearranged structure": {"r²SCAN+rVV10": -3.57}}, "agreement_between_methods": ["The barrier for hopping spans 0.092 eV among these 3 methods, or 24% of their mean size.", "The adsorption energy spans 0.798 eV among these 3 methods, or 26% of their mean size.", "Of the easiest hop and exchange, exchange is lower in r²SCAN+rVV10, PBEsol and RPBE.", "They agree on the sign of each energy that more than one of them gives."], "rates_per_second": {"about": "At 25, 100, 250 and 400 °C, for crossing one copy of that saddle from the site that its barrier counts from, by transition-state theory with no tunnelling or recrossing. Every method takes r²SCAN+rVV10's prefactors, which treat the adatom alone, on a held slab, as a quantum harmonic oscillator. The prefactors haven't been checked against measurements, and an error of 0.1 eV in a barrier changes a rate 49-fold at 25 °C and 5.6-fold at 400 °C.", "hopping, in the easiest direction": {"prefactor": "1.9e12, 1.9e12, 1.9e12, 1.9e12 (from vibrations of 2.4, 3.0 and 5.4 THz at the site, and 4.1 and 5.0 THz across the saddle)", "r²SCAN+rVV10": "6.4e5, 1.3e7, 3.9e8, 2.6e9", "PBEsol": "9.1e4, 2.7e6, 1.3e8, 1.1e9", "RPBE": "3.3e6, 4.7e7, 9.9e8, 5.3e9", "fastest_over_slowest": "36, 17, 7.7, 4.9"}, "exchange with a surface atom": {"prefactor": "1.9e12, 1.9e12, 1.9e12, 1.9e12 (assumed to be that for hopping in the easiest direction, so these rates may be tenfold off or more)", "note": "The barrier is under 3 kT from 250 °C in PBEsol. The motion is then no longer by separate hops, and the rate is only a scale.", "r²SCAN+rVV10": "1.2e8, 8.5e8, 7.8e9, 2.6e10", "PBEsol": "2.6e10, 6.2e10, 1.7e11, 2.9e11", "RPBE": "9.6e8, 4.4e9, 2.5e10, 6.6e10", "fastest_over_slowest": "2.2e2, 73, 21, 11"}}, "routes_in_r²SCAN+rVV10": {"barrier for hopping, in the easiest direction": "Routes of this height span the whole plane. On the corrected potential one of them has 4 moves, of 1.9, 1.9, 1.3 and 1.3 Å, and advances by (-5.7, 0.0) Å.", "barrier for exchange with a surface atom": "On the corrected potential the Al atom that is pushed out ends 3.0 Å from where the adatom was."}, "sites_and_saddles_in_r²SCAN+rVV10": {"lowest site": {"place": "0.3 Å from an hcp hollow (above an atom of the second layer)", "nearest_neighbours_A": "1 W at 2.44, 2 Al at 2.48", "height_over_the_clean_slab's_outermost_atom_A": 1.65, "most_displaced_atom_of_the_slab": "W, by 0.14 Å", "adatom's_Hirshfeld_moment_muB": 0.0, "change_in_the_work_function_eV": -0.09, "atoms_around_the_adatom_A": "Cu 0.00 0.00 0.00; W 0.00 -1.48 -1.94; Al 1.46 1.13 -1.67; Al -1.46 1.13 -1.67; Al 2.82 -1.34 -1.66; Al -2.82 -1.34 -1.66; Al 0.00 3.56 -1.65; Al 0.00 0.28 -3.97"}, "saddle of the hop": {"energy_over_the_lowest_site_eV": 0.383, "place": "a bridge", "nearest_neighbours_A": "2 Al at 2.33, 1 Al at 2.67, 1 W at 3.17", "height_over_the_clean_slab's_outermost_atom_A": 1.64, "most_displaced_atom_of_the_slab": "Al, by 0.21 Å", "adatom's_Hirshfeld_moment_muB": 0.0, "change_in_the_work_function_eV": -0.07, "adatom's_rough_share_of_the_motion_along_the_path": 0.92, "atoms_around_the_adatom_A": "Cu 0.00 0.00 0.00; Al -1.54 -0.14 -1.75; Al 1.54 -0.14 -1.75; Al 0.00 2.24 -1.44; W 0.00 -2.55 -1.89; Al 0.00 -0.93 -3.98; W 2.84 2.35 -1.94; W -2.85 2.35 -1.94; Al -2.84 -2.57 -1.64; Al 2.84 -2.57 -1.64"}, "saddle of the exchange": {"energy_over_the_lowest_site_eV": 0.248, "nearest_neighbours_A": "1 Al at 2.33, 1 W at 2.47, 1 Al at 2.47, 1 Al at 2.54", "height_over_the_clean_slab's_outermost_atom_A": 0.7, "most_displaced_atom_of_the_slab": "Al, by 1.79 Å, with its neighbours 1 Cu at 2.33, 1 W at 2.52 Å", "adatom's_Hirshfeld_moment_muB": 0.0, "change_in_the_work_function_eV": 0.08, "adatom's_rough_share_of_the_motion_along_the_path": 0.73, "atoms_around_the_adatom_A": "Cu 0.00 0.00 0.00; Al -1.09 -1.95 0.65; W 1.27 1.81 -1.10; Al -1.85 1.51 -0.66; Al 2.29 -0.88 -0.67; Al -0.42 0.67 -2.93; Al -3.27 -0.98 -0.75; Al 0.89 -3.34 -0.74; Al 0.92 -1.75 -3.11; Al -1.84 -1.78 -2.97; Al 2.37 0.65 -3.12; Al -0.48 3.98 -0.76; Al 3.87 1.49 -0.59"}, "end of the exchange": {"nearest_neighbours_A": "1 Al at 2.46, 1 Al at 2.55, 1 Al at 2.59, 1 Al at 2.64, 1 Al at 2.66, 1 Al at 2.73, 1 W at 2.77, 1 Al at 2.78, 1 Al at 2.92, 1 W at 3.11", "height_over_the_clean_slab's_outermost_atom_A": -0.35, "most_displaced_atom_of_the_slab": "Al, by 2.09 Å, with its neighbours 1 Cu at 2.46, 1 W at 2.54 Å", "place": "in the place of the atom that it pushed out", "adatom's_Hirshfeld_moment_muB": 0.0, "change_in_the_work_function_eV": 0.04, "atoms_around_the_adatom_A": "Cu 0.00 0.00 0.00; Al -0.79 -1.20 1.99; Al -0.12 1.55 -2.03; Al 1.30 -0.90 -2.06; Al 2.62 -0.09 0.36; Al -1.51 -0.93 -1.98; Al -1.47 2.27 0.35; W 1.35 2.42 0.02; Al 1.22 -2.48 0.31; Al -2.89 -0.14 0.33; W -1.62 -2.66 0.08; Al 2.73 1.54 -2.04; Al -2.93 1.51 -2.01; Al -0.12 -3.36 -2.01"}}, "in_the_other_searches": {"PBEsol": {"lowest site": {"nearest_neighbours_A": "2 Al at 2.43, 1 W at 2.43", "size_of_the_adatom's_moment_muB": 0.0}, "saddle of the easiest hop": {"place": "a bridge", "nearest_neighbours_A": "2 Al at 2.33, 1 Al at 2.63, 1 W at 3.20", "size_of_the_adatom's_moment_muB": 0.0}}}, "clean_surface": {"work_function_eV": {"r²SCAN+rVV10": 4.23, "PBEsol": 4.22, "RPBE": 4.03}, "top_layer's_d_band_centre_from_the_Fermi_level_eV": {"r²SCAN+rVV10": {"W": -0.16}}}, "free_atom": {"moment_muB": {"r²SCAN+rVV10": 1.0, "PBEsol": 1.0, "RPBE": 1.0}}, "notes_on_the_results": {"doubts": ["The search met a structure in which the atom has gone beneath the surface, or displaced or reacted with its atoms, and which is 0.36 eV lower in r²SCAN+rVV10 and 0.28 eV lower in PBEsol. So any barriers are those of a metastable adatom. In r²SCAN+rVV10 that structure is the exchange's end."]}, "run_times": ["r²SCAN+rVV10 relaxation of a bulk metal in the DFT code (1 atoms): 7 s on 8 vCPUs (AMD EPYC).", "r²SCAN+rVV10 relaxation of a clean slab (64 atoms): 204 s on 16 vCPUs (AMD EPYC).", "search for sites and paths on the learned potential PET-MAD-S v1.6.0 (65 atoms): 260 s on 8 vCPUs (Intel Xeon).", "r²SCAN+rVV10 single points that steer the search in the DFT code, 5 runs (65 atoms): 12 to 25 s each on one H100.", "search for sites and paths on the learned potential PET-MAD-S v1.6.0, corrected to the DFT points so far, 7 runs (65 atoms): 246 to 611 s each on 8 vCPUs (AMD EPYC, Intel Xeon).", "r²SCAN+rVV10 points that settle a minimum, and its search for lower states, in the DFT code, 3 runs (65 atoms): 38 to 52 s each on one H100.", "r²SCAN+rVV10 points that settle a saddle, and its search for lower states, in the DFT code, 3 runs (65 atoms): 39 to 72 s each on one H100.", "r²SCAN+rVV10 single point of a clean slab, with the search for lower states, in the DFT code (64 atoms): 26 s on one H100.", "r²SCAN+rVV10 states of a free atom in the DFT code (1 atoms): 31 s on 8 vCPUs (AMD EPYC).", "r²SCAN+rVV10 single points for the adatom's vibrations in the DFT code, 2 runs (65 atoms): 17 to 25 s each on one H100.", "PBEsol relaxation of a bulk metal in the DFT code (1 atoms): 5 s on 8 vCPUs (AMD EPYC).", "PBEsol relaxation of a clean slab, 2 runs (64 atoms): 8 to 16 s each on one H100.", "PBEsol single point of a clean slab, with the search for lower states, in the DFT code (64 atoms): 17 s on one H100.", "PBEsol states of a free atom in the DFT code (1 atoms): 11 s on 8 vCPUs (AMD EPYC).", "PBEsol points that settle a minimum, and its search for lower states, in the DFT code, 4 runs (65 atoms): 25 to 35 s each on one H100.", "PBEsol points that settle a saddle, and its search for lower states, in the DFT code, 3 runs (65 atoms): 27 to 46 s each on one H100.", "PBEsol single points that steer the search in the DFT code, 3 runs (65 atoms): 12 to 17 s each on one H100.", "RPBE relaxation of a bulk metal in the DFT code (1 atoms): 6 s on 8 vCPUs (AMD EPYC).", "RPBE relaxation of a clean slab, 2 runs (64 atoms): 8 to 15 s each on one H100.", "RPBE single point of a clean slab, with the search for lower states, in the DFT code (64 atoms): 15 s on one H100.", "RPBE states of a free atom in the DFT code (1 atoms): 11 s on 8 vCPUs (AMD EPYC).", "RPBE points that settle a minimum, and its search for lower states, in the DFT code, 2 runs (65 atoms): 29 to 34 s each on one H100.", "RPBE points that settle a saddle, and its search for lower states, in the DFT code, 3 runs (65 atoms): 32 to 56 s each on one H100."]}